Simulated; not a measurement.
{"formula": "Mg3ZnGa3Ge2", "space_group": "P-62m", "property": "relaxed structure and formation energy", "method": {"name": "r²SCAN", "program": "dft", "known_error": "On alloys and other crystals with few anions or none in our tests, it missed measured formation enthalpies by 0.05 eV per atom and volumes by 1.5% on average. Its competing phases and elements may have used any of our builds. Put on one zero, their energies agreed within 0.13 meV per atom in nine of ten, but about one magnetic run in fifty ended in another state."}, "notes": ["A learned potential took the relaxation's first steps, and DFT finished it. No distortion of lower symmetry was looked for, except any that an order of spins or orbitals brings, so the crystal may be unstable against one.", "The hull is built from a list of measured and predicted phases of these elements, in the same method. Most of those were relaxed by a learned potential and then loosely by DFT, which in a few left the potential's cell as it was.", "The states at the Fermi level are averaged over about 0.1 eV.", "Our list of phases has no other structure of this formula, so none was compared."], "values": {"formation_energy_eV_per_atom": -0.096, "energy_above_hull_meV_per_atom": 80, "cohesive_energy_eV_per_atom": 2.64, "band_gap_eV": 0.0, "states_at_fermi_level_per_eV_per_atom": 0.29, "unenhanced_sommerfeld_coefficient_mJ_per_K2_per_mol_of_atoms": 0.69, "density_g_per_cm3": 5.02, "volume_Å3_per_atom": 18.11, "magnetic_order": "none", "dimensions_of_bonding": 3, "is_polar": false, "nearest_neighbours_Å": {"Ga–Ge": 2.61, "Zn–Ga": 2.64, "Mg–Zn": 2.79}, "neighbours": {"Mg": "1 Zn at 2.79 Å, 4 Ge at 2.89 Å and 6 Ga (2 at 3.09 and 4 at 3.17 Å)", "Zn": "6 Ga at 2.64 Å and 3 Mg at 2.79 Å", "Ga": "2 Ge at 2.61 Å, 2 Zn at 2.64 Å, 2 Ga at 2.93 Å and 6 Mg (2 at 3.09 and 4 at 3.17 Å)", "Ge": "3 Ga at 2.61 Å and 6 Mg at 2.89 Å"}, "shortest_distances_of_other_pairs_Å": {"Mg–Mg": 3.57, "Ge–Ge": 3.93}, "lowest_mixture_of_other_formulas": [{"formula": "Mg2Ge", "space_group": "Fm-3m", "share_of_atoms": 0.47, "formation_energy_eV_per_atom": -0.351, "structure_is_from": "the Materials Project"}, {"formula": "Ga", "share_of_atoms": 0.333}, {"formula": "Mg2Zn11", "space_group": "Pm-3", "share_of_atoms": 0.131, "formation_energy_eV_per_atom": -0.084, "structure_is_from": "the Materials Project"}, {"formula": "Ge", "share_of_atoms": 0.066}], "energy_above_that_mixture_meV_per_atom": 80}, "structure": {"cell": {"a": 6.813, "c": 4.054}, "sites": [["Mg", "3f", 0.4097, 0, 0], ["Zn", "1a", 0, 0, 0], ["Ga", "3g", 0.7519, 0, 0.5], ["Ge", "2d", "1/3", "2/3", 0.5]], "relaxed_in": "r²SCAN", "before_relaxation": {"source": "a calculated one from the Alexandria database", "space_group": "P-62m", "cell": {"a": 6.934, "c": 4.076}, "sites": [["Mg", "3f", 0.4105, 0, 0], ["Zn", "1a", 0, 0, 0], ["Ga", "3g", 0.7513, 0, 0.5], ["Ge", "2d", "1/3", "2/3", 0.5]]}}, "notes_on_the_results": {"notes": ["The formation energy is relative to hcp Mg, hcp Zn, α-Ga and diamond Ge.", "No moments survive from a start with parallel spins."]}, "run_times": {"relaxation_and_ground_state": ["The learned potential PET-MAD, first guess at the structure, which DFT may not use (9 atoms): 16 s on 4 vCPUs (AMD EPYC).", "r²SCAN single point, 4 runs (9 atoms): from 9 s (225 k-points, light settings) to 19 s (768 k-points) on 4 vCPUs (AMD EPYC), summing to 53 s.", "r²SCAN relaxation (9 atoms, 324 k-points, 5 steps): 19 s on 4 vCPUs (AMD EPYC).", "r²SCAN relaxation (9 atoms, 768 k-points, 4 steps): 11 s on 16 vCPUs (AMD EPYC).", "r²SCAN single point with band energies (9 atoms, 360 k-points, bands at 134 k-points): 11 s on 16 vCPUs (AMD EPYC).", "Together these used 12 vCPU-minutes."]}}